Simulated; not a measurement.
{"formula": "Sr3La4O9", "space_group": "Cc", "property": "surface energy and band edges", "of": {"face": "(2 2 -1)", "terminations": ["2 O, with 2 O at 0.16 Å and O at 0.35 Å beneath it as cut", "4 O, with 2 O at 0.45 Å and Sr3La3O2 at 0.88 Å beneath it as cut"]}, "method": {"name": "r²SCAN on a slab", "program": "dft"}, "notes": ["The slab's two sides differ, so its energy and stress are their means, and any pair of numbers is in the order of the terminations.", "The slab is bare and stoichiometric. A learned potential (PET-OMat) chose its cut.", "The remaining notes are on the crystal's structure and ground state.", "The gap in r²SCAN is typically 20 to 30% too narrow, by our tests."], "caution": "Some of these results are doubtful; see the notes after them.", "values": {"mean_surface_energy_J_per_m2": null, "ionisation_energy_eV": null, "electron_affinity_eV": null}, "structure": {"cell": {"a": 11.781, "b": 7.293, "c": 13.427, "beta": 115.21}, "sites": [["Sr", "4a", 0, 0.0652, 0], ["Sr", "4a", 0.0964, 0.1603, 0.276], ["Sr", "4a", 0.1809, 0.4188, 0.9453], ["La", "4a", 0.0961, 0.3593, 0.6592], ["La", "4a", 0.3056, 0.1249, 0.5674], ["La", "4a", 0.3541, 0.3124, 0.225], ["La", "4a", 0.376, 0.1292, 0.863], ["O", "4a", 0.0643, 0.1377, 0.847], ["O", "4a", 0.0927, 0.2656, 0.4725], ["O", "4a", 0.1281, 0.3467, 0.1071], ["O", "4a", 0.1983, 0.0576, 0.682], ["O", "4a", 0.2924, 0.4299, 0.8196], ["O", "4a", 0.3316, 0.1756, 0.3971], ["O", "4a", 0.3696, 0.1863, 0.0443], ["O", "4a", 0.3823, 0.4195, 0.622], ["O", "4a", 0.481, 0.0244, 0.7516]], "relaxed_in": "r²SCAN", "starting_structure": "a calculated one from the Materials Project", "slab": {"atoms": 192, "thickness_A": 18.6, "surface_cell": {"a": 6.93, "b": 24.3, "gamma": 90.7}}}, "ground_state": {"method": "r²SCAN", "program": "dft", "energy_above_hull_meV_per_atom": 38, "magnetic_order": "none"}, "notes_on_the_results": {"notes": ["As cut, the slab has an electric field inside, from a polar cut or from charge that passes between its sides, and it wasn't relaxed. Another termination of this face needn't have one. Such a field tilts a slab's levels, and makes its energy depend on its thickness. So its figures are unreliable, and none is given as a value.", "The cut breaks 10.1 La–O (2.33 to 3.17 Å) and 9.5 Sr–O (2.47 to 2.80 Å) bonds per nm², besides 1.2 Sr–O (3.34 Å) contacts, for the two new faces together."], "on_the_method": {"known_error": "None applies, since it gives no value."}}, "run_times": {"this_property": ["The learned potential PET-OMat, first guess at the structure, which DFT may not use (32 atoms): 9 s on 4 vCPUs (AMD EPYC).", "The learned potential PET-OMat, screening and relaxations of candidate slabs, 6 runs: from 64 s (at most 128 atoms, 1 face) to 8.4 min (at most 128 atoms, 17 faces) on 16 vCPUs, summing to 21 min.", "r²SCAN single point, 31 runs: from 17 s (64 atoms, 12 k-points) to 13 min (128 atoms, 40 k-points, cell with vacuum) on 16 vCPUs, summing to 2.1 h.", "r²SCAN single point, 5 runs (32 atoms): from 23 s (24 k-points) to 71 s (30 k-points) on 4 vCPUs, summing to 3.0 min.", "r²SCAN single point, 3 runs (cell with vacuum): from 8.9 min (128 atoms, 40 k-points) to 17 min (192 atoms, 24 k-points) on 32 vCPUs (Intel Xeon), summing to 42 min.", "r²SCAN relaxation in a fixed cell, 6 runs (cell with vacuum): from 82 s (96 atoms, 3 k-points, 7 steps) to 5.7 min (160 atoms, 3 k-points, 8 steps) on 16 vCPUs (Intel Xeon), summing to 21 min.", "r²SCAN single point with band energies, 3 runs (bands at 17 k-points, cell with vacuum): from 9.2 min (160 atoms, 6 k-points) to 12 min (128 atoms, 15 k-points) on 16 vCPUs (Intel Xeon), summing to 32 min.", "r²SCAN single point with band energies (32 atoms, 15 k-points, bands at 1 k-point): 20 s on 4 vCPUs (Intel Xeon).", "HSE06 single point with band energies (32 atoms, 15 k-points, bands at 1 k-point): 32 s on 16 vCPUs (Intel Xeon).", "HSE06 single point, 2 runs (cell with vacuum): 3.6 min (96 atoms, 2 k-points) and 4.8 min (64 atoms, 6 k-points) on 16 vCPUs (Intel Xeon).", "Together these used 78 vCPU-hours.", "These runs were for 11 cuts of its faces together."]}}